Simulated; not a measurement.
{"formula": "AgMn2InTe4", "space_group": "I-42m", "property": "band gap", "method": {"name": "HSE06, without phonons or spin–orbit coupling, but for the values that name the coupling", "program": "dft", "known_error": "In our tests on eight chalcogenides of divalent manganese, HSE06 missed the measured gap by 0.3 eV on average, and was about 1 eV too narrow in the one oxide."}, "notes": ["That is with the moments along c, and is only an estimate, since a magnet's band edges may be other states in the two methods.", "Coordinates of k are in the reciprocal axes of the conventional cell.", "The remaining notes are on the crystal's structure and ground state.", "r²SCAN+rVV10 can choose the wrong magnetic order, or give one to a crystal that really has none."], "structure": {"cell": {"a": 6.384, "c": 12.572}, "sites": [["Ag", "2a", 0, 0, 0], ["Mn", "4d", 0, 0.5, 0.25], ["In", "2b", 0, 0, 0.5], ["Te", "8i", 0.2485, 0.2485, 0.1302]], "relaxed_in": "r²SCAN+rVV10", "starting_structure": "a calculated one from the Materials Project"}, "values": {"band_gap_eV": 2.11, "gap_type": "indirect, but nearly direct", "valence_top_at": "Γ", "conduction_bottom_at": "zone-boundary point k = (0, 0, 1)", "least_direct_gap_eV": 2.13, "least_direct_gap_at": "Γ", "band_gap_with_spin_orbit_eV": 1.95}, "ground_state": {"method": "r²SCAN+rVV10", "program": "dft", "energy_above_hull_meV_per_atom": 14, "band_gap_eV": 1.48, "band_gap_with_spin_orbit_eV": 1.32, "magnetic_order": "antiferromagnetic"}, "notes_on_the_results": {"notes": ["The gap with spin–orbit coupling is HSE06's, less the 0.16 eV that the coupling takes from the gap in r²SCAN+rVV10 on this structure."]}, "run_times": {"this_property": ["HSE06 single point with band energies (8 atoms, 32 k-points, bands at 4 k-points, spin-polarised): 64 s on 16 vCPUs (AMD EPYC)."]}}